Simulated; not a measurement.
{"formula": "Hf4CS5", "space_group": "C2/m", "property": "plasma frequency and Fermi velocity", "method": {"name": "r²SCAN", "program": "The DFT code and BoltzTraP2 26.3.1", "known_error": "In our tests on 28 metals, its plasma frequencies missed the measured ones by 13% in the median and were mostly too high, most of all in the magnets Fe and FeSn, at 1.7 and 2.6 times the measured."}, "notes": ["BoltzTraP2 interpolated the bands from 321 irreducible k-points. The sums over the Fermi surface are at 300 K, without spin–orbit coupling. The plasma frequency is Drude's, unscreened. All electrons are taken to have one mean free path λ, which isn't calculated. Correlations that make electrons heavier are left out."], "values": {"plasma_frequency_eV": 3.3, "rms_fermi_velocity_1e5_m_per_s": 5.17, "resistivity_times_mean_free_path_1e-16_ohm_m2": 25.2, "lowest_plasma_frequency_eV": 2.11, "highest_plasma_frequency_eV": 4.39, "resistivity_times_mean_free_path_along_best_axis_1e-16_ohm_m2": 15.7, "resistivity_times_mean_free_path_along_worst_axis_1e-16_ohm_m2": 58.4}, "structure": {"cell": {"a": 15.496, "b": 3.505, "c": 7.095, "beta": 102.69}, "sites": [["Hf", "4i", 0.1531, 0, 0.0795], ["Hf", "4i", 0.4997, 0, 0.2269], ["C", "2a", 0, 0, 0], ["S", "2c", 0, 0, 0.5], ["S", "4i", 0.3305, 0, 0.1732], ["S", "4i", 0.3356, 0, 0.6665]], "relaxed_in": "r²SCAN", "starting_structure": "a calculated one from the Alexandria database"}, "ground_state": {"method": "r²SCAN", "program": "dft", "energy_above_hull_meV_per_atom": 41, "magnetic_order": "none"}, "notes_on_the_results": {"notes": ["The plasma frequency is 4.39 eV along b, 2.99 at 12° from a and 2.11 at 12° from the normal to the ab plane, with a root mean square of 3.30. On their own k-mesh, these sums have 0.29 states per eV and atom at the Fermi level.", "The resistivity times λ is 15.7 × 10⁻¹⁶ Ω m² along b, 26.4 at 6° from a and 58.4 at 6° from the normal to the ab plane, with a harmonic mean of 25.2."]}, "run_times": {"this_property": ["r²SCAN single point with band energies, 3 runs (10 atoms, 270 k-points): from 11 s (bands at 321 k-points) to 27 s (bands at 320 k-points) on 16 vCPUs (AMD EPYC), summing to 51 s.", "BoltzTraP2, band interpolation and Boltzmann transport, 2 runs (10 atoms, 3 bands): 3 s (128 irreducible k-points) and 4 s (321 irreducible k-points) on 4 vCPUs (AMD EPYC).", "Together these used 14 vCPU-minutes."]}}